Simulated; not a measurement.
{"molecule": "SiH2(CO)", "what": "The cross section and rate for the ionisation of carbonyldihydridosilicon by electrons, with its polarisability, in the gas", "formula": "CH2OSi", "ligands": {"CO": "carbonyl"}, "about": "Each species is calculated as one molecule in vacuum, in its lowest form found. Molecules are chosen to fill series, and some have never been made.", "series": ["The ions of MH2(CO), in the gas", "The ions of SiH2L (L neutral), in the gas"], "method": {"structure": "The lowest form found of the neutral, a singlet, from starts that the learned potential OrbMol-v2 proposed. It was relaxed in ωB97X-D3(BJ), in PySCF.", "cross_section": "The binary-encounter-Bethe (BEB) model of Kim and Rudd (Phys. Rev. A 50, 3954), a formula with no fitted constant, on the binding and kinetic energies of Hartree–Fock orbitals from PySCF 2.15.1. Those are in def2-TZVP. The level with the largest share (96%) of the orbital that ωB97X-D3(BJ)'s ion lacks is moved to ωB97M-V's vertical ionisation energy, as is any that lies above that, and the others keep Hartree–Fock's energies, which are often too deep. The rates depend strongly on those levels, so they're rougher than the peak. It's the total over all the ions that a collision gives, but leaves out excitation followed by autoionisation. Orbitals of like energies are listed together. Atoms beyond Ne have that basis uncontracted, and SBKJC core potentials, after Huo and Kim (Chem. Phys. Lett. 319, 576). Ionisation from those cores is left out.", "on_G₀W₀'s_levels": "The same sum, on ωB97X-D3(BJ)'s orbitals in that basis, with their binding energies from PySCF's G₀W₀ (density-fitted, by analytic continuation), and with no level moved. Each estimates a band of the photoelectron spectrum, without spin–orbit coupling, though beyond about 20 eV a real band often breaks up into satellites. Levels that DFT puts deeper than 40 eV only keep DFT's energies, and are marked so. A level's make-up is Löwdin's, in the free atoms' orbitals.", "dipole_and_polarisability": "ωB97M-V without its VV10 term, in PySCF, with all electrons in x2c-TZVPPall and diffuse functions. The polarisability is the electronic part alone, from the dipole in small static fields."}, "checks_against_measurements": ["On 13 measured peak cross sections of main-group molecules (etchants, CO2 and halides of Si, Ga, Ge and Sn), BEB on Hartree–Fock's levels is off by a mean of 1.54 Å² (20.6%), and it misses the limits that were set beforehand (20% in values, 50% in their differences, and 85% of those with the right sign). Its mean signed error is -9.8%, and its largest is 3.71 Å². Its differences between related molecules are 38% off, and 10 of the 11 that are clearly not zero have the right sign. On those 13, BEB on G₀W₀'s levels is off by 22.7%, and misses the limits too. On 7 more (alcohols, oxides of nitrogen and C2H2), which are too few to judge, the two are off by 12.5% and 20.6%, or 16.1% and 19.5% with a rough value for SiMe4.", "The rates, and the cross sections away from the peak, aren't checked.", "On 240 measured photoelectron bands up to 20 eV, of 50 small closed-shell molecules with no metal (matched in order), G₀W₀ is off by a mean of 0.24 eV (1.6%) and at most 1.0 eV, which passes the limit of 3% that was set beforehand. On 58 measured first bands of closed shells, many with heavy atoms, G₀W₀ is off by a mean of 0.15 eV (1.3%) and at most 0.5 eV, which passes the limit of 3% that was set beforehand. Radicals' aren't checked.", "On 16 measured polarisabilities (of hydrides, halides, three metallocenes and OsO4), ωB97M-V is off by a mean of 0.31 Å³ (3.6%), which passes the limit of 6% that was set beforehand, as do its trends. It had no case like this one, so this counts as unchecked."], "vertical_ionisation_energy_eV": {"ωB97M-V": 8.98, "PBE0-D3(BJ)": 8.97, "r²SCAN-D4": 8.95, "B2GP-PLYP-D3(BJ)": 8.87, "CCSD(T)": 8.94}, "Hartree–Fock_orbitals_[binding_eV,kinetic_eV,electrons]": [[8.8, 14.3, 2, "moved to the ionisation energy"], [12.7, 15.8, 2], [15.0, 24.8, 2], [18.6, 52.9, 4], [21.2, 46.6, 2], [23.7, 51.7, 2], [42.4, 78.2, 2], [310.9, 436.2, 2], [563.4, 794.4, 2]], "BEB_cross_section_Å²": {"10 eV": 0.268, "12 eV": 0.787, "15 eV": 1.66, "20 eV": 3.11, "30 eV": 5.19, "50 eV": 6.67, "70 eV": 6.87, "100 eV": 6.55, "200 eV": 5.08, "500 eV": 2.95, "1000 eV": 1.78}, "its_peak": {"eV": 67, "Å²": 6.87}, "BEB_rate_coefficient_for_Maxwellian_electrons_m³_per_s": {"kT = 2 eV": {"value": 3.7e-16, "with_the_methods'_highest_and_lowest_ionisation_energies": [3.7e-16, 4e-16]}, "kT = 3 eV": {"value": 2.4e-15, "with_the_methods'_highest_and_lowest_ionisation_energies": [2.4e-15, 2.5e-15]}, "kT = 5 eV": {"value": 1.2e-14, "with_the_methods'_highest_and_lowest_ionisation_energies": [1.2e-14, 1.3e-14]}, "kT = 10 eV": {"value": 5.5e-14, "with_the_methods'_highest_and_lowest_ionisation_energies": [5.5e-14, 5.6e-14]}}, "on_G₀W₀'s_levels": {"G₀W₀_levels_[binding_eV,kinetic_eV,electrons,make-up]": [[9.0, 16.6, 2, "56% Si 3p, 21% Si 3s"], [12.2, 16.6, 2, "57% H 1s, 35% Si 3p"], [14.0, 27.2, 2, "33% H 1s"], [17.1, 53.5, 4, "66% O 2p, 30% C 2p"], [18.6, 54.8, 2, "52% O 2p"], [20.5, 42.3, 2, "28% C 2s"], [36.1, 79.4, 2, "57% O 2s"], [284.1, 435.4, 2, "99% C 1s", "DFT's"], [526.4, 793.7, 2, "100% O 1s", "DFT's"]], "BEB_cross_section_Å²": {"10 eV": 0.241, "12 eV": 0.725, "15 eV": 1.7, "20 eV": 3.32, "30 eV": 5.63, "50 eV": 7.24, "70 eV": 7.46, "100 eV": 7.11, "200 eV": 5.52, "500 eV": 3.2, "1000 eV": 1.93}, "its_peak": {"eV": 66, "Å²": 7.46}, "BEB_rate_coefficient_for_Maxwellian_electrons_m³_per_s": {"kT = 2 eV": 3.6e-16, "kT = 3 eV": 2.4e-15, "kT = 5 eV": 1.3e-14, "kT = 10 eV": 5.9e-14}, "agreement": "Its first level, at 9.01 eV, is within 1% of ωB97M-V's vertical ionisation energy. Its peak is 9% above that on Hartree–Fock's levels, and its rate at kT = 3 eV is 1% above theirs."}, "in_ωB97M-V": {"dipole_moment_D": 0.73, "mean_polarisability_Å³": 7.9}, "atoms_in_ωB97X-D3(BJ)_Å": "Si 0.000 0.000 0.000; H -0.835 0.976 0.796; H 0.039 0.776 -1.296; C 1.490 1.048 0.523; O 2.449 1.533 0.877", "run_times": ["ωB97X-D3(BJ) relaxations of a neutral species, with its vibrations, and its single points in four functionals and with spin–orbit coupling, and its ions at that structure, its Hartree–Fock orbitals and its dipole in small fields, in PySCF (5 atoms): 110 s on 4 vCPUs (Intel Xeon).", "ωB97X-D3(BJ) single points of a neutral and its cation, with the neutral's Hartree–Fock orbitals and G0W0 levels, in PySCF (5 atoms): 19 s on 4 vCPUs (Intel Xeon)."]}